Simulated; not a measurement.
{"formula": "La(SeO3)2", "space_group": "C2/c", "property": "orbital make-up of the electronic states", "method": {"name": "r²SCAN, with Löwdin's projections of the states", "program": "our DFT code", "known_error": "In our tests on 61 crystals, our DFT code and VASP agreed within 0.05 eV on a centre and 1 point on a share nine times in ten, but another choice of orbitals often changes a share by 10 to 60% of itself, and typically moves a centre by 0.1 eV, or by 0.3 for an early metal's d and 0.7 for a metal's p."}, "notes": ["Our DFT code projects the states on free atoms' orbitals, made orthogonal by Löwdin's method, and our own script averages over energy, so counts and shares are approximate.", "A shell's centre is the mean energy of the middle 80% of its filled states, over all its element's atoms, and its marks are the means around their 10% and 90% points. Its count includes its share of the bonds, so a formally empty shell has one too.", "What a shell has below the lowest energy that is counted, as in the 2s bands of N, O and F, is left out, so its count can be short.", "Energies are from the Fermi level, and states are counted down to −12 eV. A shell may have gaps between its marks, so its centre is a mean and needn't be a level. Weight in a distant band can pull a mark far out, and the centre too.", "Densities of states are of both spins, and are converged to about 5%, except beside narrow peaks and in dips. Those at the Fermi level are averaged over about 0.1 eV, so beside a steep edge they take in its tail.", "The rest of the states lies in shells that aren't named, such as most elements' outer s, or in no orbital, as between the atoms. Most metals' empty p shells aren't projected on, so their neighbours' counts and shares take in part of that weight.", "The d shell of La is wide enough to take in part of the neighbours' states, so its weight in the filled states and at the Fermi level can be too high.", "The f shell of La is empty in the free atom, so its count is mixed in from other states, and its weight in the filled states and at the Fermi level depends much on the projection.", "These states are calculated without spin–orbit coupling, which would split Se 4p.", "The remaining notes are on the crystal's structure and ground state.", "Without a U, r²SCAN can turn an insulating oxide or halide with moments into a metal.", "r²SCAN can give a metal moments that are too large, or that the real one lacks, and can choose the wrong order."], "caution": "The crystal's structure or ground state is in some doubt; see the notes after the results.", "values": {"filled_shells": {"La 5d": {"electrons_per_atom": 1.0, "centre_eV": -3.43, "lower_mark_eV": -6.8, "upper_mark_eV": -1.4}, "La 4f": {"electrons_per_atom": 0.2, "centre_eV": -2.21, "lower_mark_eV": -5.6, "upper_mark_eV": -0.9}, "Se 4p": {"electrons_per_atom": 2.0, "centre_eV": -4.98, "lower_mark_eV": -6.9, "upper_mark_eV": -1.5}, "O 2p": {"electrons_per_atom": 4.8, "centre_eV": -2.69, "lower_mark_eV": -6.0, "upper_mark_eV": -0.9}}, "states_at_the_fermi_level_per_eV_per_atom": 0.16, "mean_states_per_eV_per_atom_in_ranges_from_the_fermi_level": {"−1.5 to 0 eV": 0.7, "−0.3 to 0 eV": 0.37, "0 to 0.3 eV": 0.11, "0 to 1.5 eV": 0.074}, "shares_at_the_fermi_level_percent": {"O 2p": 69, "Se 4p": 14, "La 5d": 1, "the rest": 16}, "states_at_the_fermi_level_per_eV_per_atom_of_its_element": {"La 5d": 0.013, "La 4f": 0.007, "Se 4p": 0.1, "O 2p": 0.16}}, "structure": {"cell": {"a": 11.32, "b": 8.053, "c": 7.421, "beta": 124.87}, "sites": [["La", "4e", 0, 0.1579, 0.25], ["Se", "8f", 0.1899, 0.4928, 0.7106], ["O", "8f", 0.0993, 0.333, 0.0844], ["O", "8f", 0.133, 0.0449, 0.6402], ["O", "8f", 0.1852, 0.3867, 0.5068]], "relaxed_in": "r²SCAN", "starting_structure": "a calculated one from the Alexandria database"}, "ground_state": {"method": "r²SCAN", "program": "our DFT code", "energy_above_hull_meV_per_atom": 101, "magnetic_order": "antiferromagnetic", "kind_of_order_is_decided_in_this_method": false}, "notes_on_the_results": {"notes": ["Within 1.5 eV of the Fermi level the density of states, per eV and atom and averaged over about 0.1 eV, is highest (1.38) at −1.05 eV. It stays above half of that from −2.33 to −0.88 eV, which reaches beyond those 1.5 eV. Within 1.5 eV of the Fermi level it is lowest (0.000) at the upper end of that range.", "The remaining notes are on the crystal's structure and ground state.", "Another structure of this formula, one built by analogy with a form of CeSe₂O₆, in space group P2_1/c, lies 6 meV per atom below the crystal.", "The magnetic order is undecided, since the lowest states are too close to rank with confidence."]}, "run_times": {"this_property": ["Our DFT code, r²SCAN single point with density of states (18 atoms, 5×5×5 k-mesh, 11×11×11 k-mesh for the density of states, spin-polarised): 4.4 min on 16 vCPUs (Intel Xeon)."]}}